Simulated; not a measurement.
{"formula": "SmSBr", "space_group": "Pmmn", "property": "band gap", "method": {"name": "HSE06, without phonons or spin–orbit coupling", "program": "our DFT code", "known_error": "In our tests on six semiconductors with 4f electrons in the core, HSE06's gap was narrower than the measured one, mostly an edge of absorption, by 0.35 eV on average and by up to 0.6."}, "notes": ["Real 4f levels can lie within the gap, and absorb light below it.", "The remaining notes are on the crystal's structure and ground state.", "Sm is calculated as trivalent, with its 4f electrons held in the core, so their moment and levels are left out. Its PAW file is pslibrary's, regenerated with an added f projector that was set by agreement with VASP.", "Sm's empty 4f level may really lie below the conduction band, and narrow the gap."], "caution": "The crystal's structure or ground state is in some doubt; see the notes after the results.", "structure": {"origin_choice": 2, "cell": {"a": 4.197, "b": 5.446, "c": 7.956}, "sites": [["Sm", "2a", 0.25, 0.25, 0.1495], ["S", "2b", 0.25, 0.75, 0.0839], ["Br", "2b", 0.25, 0.75, 0.6039]], "relaxed_in": "r²SCAN+rVV10", "starting_structure": "a calculated one from the Open Quantum Materials Database"}, "values": {"band_gap_eV": 3.69, "gap_type": "direct", "valence_top_at": "Γ", "conduction_bottom_at": "Γ", "least_direct_gap_eV": 3.69}, "ground_state": {"method": "r²SCAN+rVV10", "program": "our DFT code", "energy_above_hull_meV_per_atom": 48, "band_gap_eV": 3.09, "magnetic_order_without_4f_moments": "none"}, "notes_on_the_results": {"notes": ["The remaining notes are on the crystal's structure and ground state.", "The crystal's relaxation moved far from the starting structure.", "The crystal lies 48 meV per atom above another structure of this formula, one from the Materials Project in space group P2_1/c."]}, "run_times": {"this_property": ["Our DFT code, HSE06 single point with band energies (6 atoms, 32 k-points, bands at 2 k-points): 30 s on 16 vCPUs (Intel Xeon)."]}}